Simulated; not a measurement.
{"material": "amorphous Si₄₇Na₂₈B₂₅ oxide", "nominal_atomic_percent": {"B": 10.18, "Na": 11.41, "O": 59.27, "Si": 19.14}, "how_its_cells_were_made": "The learned potential PET-MAD-S 1.6 cooled 6 melts of about 102 atoms (starting temperature 4000 to 4400 K) at 110 to 120 K/ps, with its pressure corrected to DFT's, to 45% of their starting temperature, and then to 300 K in a few ps. VASP, in r²SCAN+rVV10 without spin, then relaxed each glass's atoms and volume at 0 K. Springs kept the hot anions from pairing. So fast a quench leaves more disorder than a real glass has, and the composition may really crystallise or unmix.", "caution": "Some of these results are doubtful; see the notes after them.", "cell": "Number 5 of 6. One cell's values scatter about the glass's.", "atoms_in_the_cell": {"B": 11, "Na": 11, "O": 60, "Si": 19}, "structure": {"method": "A learned potential's quench, last relaxed in r²SCAN+rVV10 by our DFT code.", "cubic_cell_side_angstrom": 10.999, "positions_angstrom": {"B": [[8.2, 9.18, 9.77], [5.71, 4.55, 1.12], [6.06, 9.57, 0.17], [0.32, 3.52, 7.2], [3.49, 0.76, 5.21], [0.91, 7.01, 9.23], [6.33, 4.81, 6.14], [2.7, 1.08, 8.43], [0.3, 0.45, 7.73], [2.34, 9.69, 5.73], [9.29, 2.02, 1.58]], "Na": [[3.38, 3.86, 6.98], [10.45, 8.98, 4.8], [7.25, 5.93, 3.24], [2.93, 4.62, 10.18], [8.26, 3.11, 7.58], [0.24, 5.06, 4.38], [8.88, 6.55, 5.33], [8.48, 8.7, 1.61], [3.74, 1.92, 0.19], [0.04, 2.33, 10.17], [5.5, 3.75, 9.07]], "O": [[0.16, 4.89, 1.52], [1.47, 6.67, 8.06], [1.52, 1.02, 7.61], [0.79, 6.03, 10.2], [1.78, 3.05, 0.5], [5.99, 3.8, 6.83], [7.08, 8.9, 10.53], [1.94, 9.47, 4.42], [3.26, 2.24, 8.75], [1.45, 0.52, 2.35], [10.9, 10.9, 8.91], [4.24, 7.19, 6.48], [10.34, 0.45, 6.75], [10.53, 3.19, 8.13], [0.46, 8.29, 9.42], [3.84, 8.22, 8.9], [10.51, 7.51, 6.45], [1.08, 3.86, 6.26], [1.77, 8.97, 6.72], [3.93, 9.91, 2.66], [4.74, 1.31, 5.07], [8.15, 9.13, 8.43], [6.73, 5.79, 5.47], [0.75, 10.23, 0.2], [8.71, 2.06, 2.8], [10.83, 0.92, 4.28], [6.64, 2.92, 4.05], [9.15, 2.95, 0.61], [1.87, 8.28, 2.09], [1.9, 6.62, 5.53], [4.91, 3.89, 0.31], [8.75, 2.13, 5.4], [6.17, 7.36, 8.15], [4.17, 5.53, 8.57], [2.57, 4.93, 2.33], [3.34, 10.61, 5.94], [9.34, 9.48, 10.46], [6.21, 10.06, 4.08], [4.93, 10.01, 10.58], [6.3, 9.75, 1.5], [3.77, 7.66, 3.92], [7.11, 4.66, 1.06], [3.91, 5.2, 4.63], [9.24, 5.43, 10.81], [7.13, 8.8, 6.12], [5.24, 5.27, 2.28], [2.42, 1.39, 4.66], [4.14, 3.07, 3.2], [8.1, 8.19, 3.75], [3.18, 10.83, 8.86], [5.48, 1.02, 2.54], [10.07, 0.92, 1.24], [5.63, 9.94, 8.04], [8.71, 10.51, 4.92], [10.53, 7.41, 1.01], [8.9, 4.46, 4.1], [10.6, 9.54, 2.42], [0.97, 3.01, 3.11], [10.92, 7.15, 3.61], [7.62, 3.65, 9.58]], "Si": [[1.41, 3.88, 1.78], [5.3, 2.1, 3.75], [0.2, 10.82, 1.6], [1.05, 7.45, 6.67], [2.88, 8.83, 3.23], [0.27, 7.98, 2.36], [9.62, 0.77, 5.35], [3.48, 6.67, 5.18], [1.19, 1.5, 3.64], [8.2, 4.15, 10.93], [4.56, 6.96, 8.08], [10.89, 9.68, 9.95], [8.29, 3.02, 4.06], [5.46, 10.41, 2.72], [3.97, 4.67, 3.08], [4.35, 9.76, 9.03], [6.74, 8.79, 7.66], [10.65, 5.91, 0.39], [7.54, 9.34, 4.67]]}}, "density": {"method": "The volume that VASP's r²SCAN+rVV10 gave after the learned potential's quench.", "known_error": "It was 4% from the measured density (root mean square) in 45 oxide glasses and dense films.", "g_per_cm3": 2.33}, "thermal_conductivity": {"method": "Calculated by the harmonic theory of Allen and Feldman, in r²SCAN+rVV10 without spin, by our plane-wave PAW DFT code. That relaxed the cell's atoms again at its volume, to 0.003 eV/Å, and found its force constants by perturbation theory, at 500 eV and Γ. They were interpolated to 4×4×4 wavevectors, with the long-ranged forces of the Born charges. A mode's diffusivity sums its couplings to the others by the heat flux, and we gave that sum's delta function a Gaussian's standard deviation of 1.4 meV, which is four spacings of the lower half of the modes. The modes have Bose–Einstein statistics, and the structure is frozen at every temperature. Anharmonicity, the long free paths of sound waves, any electrons' heat and a film's interfaces are left out.", "known_error": "It usually reads low, and it failed its check on films. For about 55 bulk oxide glasses at room temperature, it gave a median 0.8 of the measured value, and 0.65 to 1.1 for eight in ten. About a quarter of those were measured as diffusivities, which we multiplied by our own heat capacities. For 19 oxide and nitride films the median was 0.8 too, but that range was 0.5 to 1.6, and it predicted the changes between one laboratory's films no better than assuming none. In–Zn and In–Ga–Zn oxides read 0.45 to 0.75, and no oxide of Hf or Zr could be checked. Other temperatures are nearly unchecked, and the cold values can be much lower still, as Si₃N₄'s was at 100 K.", "at_300_k_w_per_m_k": 0.781, "along_x_y_and_z_at_300_k_w_per_m_k": [0.864, 0.687, 0.793], "by_temperature_w_per_m_k": {"100 K": 0.42, "150 K": 0.564, "200 K": 0.661, "250 K": 0.73, "300 K": 0.781, "400 K": 0.852, "500 K": 0.897, "600 K": 0.926}}, "dielectric_response": {"method": "Perturbation theory in r²SCAN+rVV10 by our DFT code, on a shifted 2×2×2 mesh, with the ions' part from the harmonic modes at Γ. One soft mode can dominate that part in a cell.", "known_error": "These weren't themselves checked against measurements. In 356 oxide cells both constants were a median 2% above those of a method in VASP, whose static constant erred by about 25% against measured oxides. That one was 1.6 to 1.8 times too high for five of nine films with much La or Zr, and only 0.4 to 0.6 of the four highest measured constants, those of Nb₂O₅, SrTa₂O₆, LaLuO₃ and a bismuth borate.", "electronic_dielectric_constant": 2.25, "static_dielectric_constant": 5.54, "mean_born_charges_e": {"B": 2.06, "Na": 1.09, "O": -1.58, "Si": 3.16}}, "notes_on_the_results": {"caution": ["In this cell, as last relaxed in r²SCAN+rVV10 by our DFT code, boron has only two neighbours within 2 Å at 2 of 11 sites. The learned potential's fast quench often leaves such atoms, which a real glass needn't have. In r²SCAN+rVV10, cells with them typically have a harmonic mode at 1,800 to 2,100 cm⁻¹, which cells without them lack."]}, "run_times": ["r²SCAN+rVV10 relaxation, perturbation theory with a field and Allen–Feldman sums in our DFT code (101 atoms): 407 s on 16 vCPUs (AMD EPYC)."]}